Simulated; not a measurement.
{"formula": "Pd3B", "space_group": "Pnma", "property": "core-level shift in X-ray photoemission", "of": {"line": "Pd 3d", "reference": "palladium, in space group 225"}, "method": {"name": "r²SCAN without spin–orbit coupling, with a core electron lifted to the Fermi level on one atom in a supercell of 64 atoms, and the valence electrons relaxed (ΔSCF). Our own script subtracts the reference crystal's result", "program": "VASP 6.6.1", "known_error": "In our tests on 43 lines of metals it missed the measured shifts by 0.3 eV on average, and Pd's and Pt's in intermetallics were about 0.6 too high."}, "notes": ["The sites of Pd are numbered as the structure lists them, and a value without a site is the mean over its atoms.", "A positive shift is a higher binding energy than the reference's. The initial-state part is from the level's depth in the ground state, and the screening part is positive where the hole is screened less well than in the reference. Satellites, vibrations and surfaces are left out.", "The level's depth is from the crystal's own cell, and the screening part from two runs of the supercell with the same settings, with the hole and without. There the hole's atom is a species of its own, and the others may have softer PAW files.", "The reference was calculated at its measured structure."], "values": {"binding_energy_from_the_fermi_level_eV": 336.13, "binding_energy_shift_eV": 1.05, "initial_state_part_eV": 0.51, "screening_part_eV": 0.53, "binding_energy_from_the_fermi_level_by_site_eV": {"Pd1": 336.04, "Pd2": 336.17}, "binding_energy_shift_by_site_eV": {"Pd1": 0.96, "Pd2": 1.09}, "initial_state_part_by_site_eV": {"Pd1": 0.42, "Pd2": 0.56}, "screening_part_by_site_eV": {"Pd1": 0.54, "Pd2": 0.53}, "counted_from": "the Fermi level", "reference_counted_from": "the Fermi level"}, "structure": {"cell": {"a": 5.483, "b": 7.629, "c": 4.862}, "sites": [["Pd", "4c", 0.0387, 0.25, 0.1587], ["Pd", "8d", 0.1791, 0.0718, 0.6762], ["B", "4c", 0.3886, 0.25, 0.9349]], "relaxed_in": "r²SCAN", "starting_structure": "a measured one from the Crystallography Open Database"}, "ground_state": {"method": "r²SCAN", "program": "our DFT code", "energy_above_hull_meV_per_atom": 0, "magnetic_order": "none"}, "run_times": {"this_property": ["VASP, r²SCAN ground state with its core levels, 2 runs: 15 s (1 atom, 24×24×24 k-mesh) and 5.8 min (16 atoms, 420 k-points) on 16 vCPUs (AMD EPYC).", "VASP, r²SCAN ΔSCF core-level binding energy from a ground state and a core-hole run, 3 runs: from 4.9 min (27 atoms, 4×4×4 k-mesh) to 28 min (64 atoms, 32 k-points) on 16 vCPUs (AMD EPYC), summing to 59 min.", "Together these used 17 vCPU-hours.", "Its runs, timed or not, include those on its reference."]}}